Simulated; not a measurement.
{"formula": "MgZrIrPd", "space_group": "F-43m", "property": "Mössbauer parameters", "of": {"nucleus": "193Ir"}, "method": {"name": "r²SCAN", "program": "dft", "known_error": "In our tests its isomer shifts missed 7 measured ones by 0.12 mm/s on average, of a range of 2.5, but none was in an alloy."}, "notes": ["The parameters are for atoms at rest. They are calculated with harder PAW data than usual. Velocities are for the γ ray of 73 keV.", "The isomer shift is against Ir metal, from the density at the nucleus by a straight line that is fitted to the measured shifts of 7 sites. So few sites make the known error itself unsure, and five of them are complex ions, which we calculated in salts of our own choice.", "The values leave out spin–orbit coupling."], "values": {"sites": {"Ir": {"isomer_shift_mm_per_s": 1.51, "quadrupole_splitting_mm_per_s": 0}}}, "structure": {"cell": {"a": 6.45}, "sites": [["Mg", "4a", 0, 0, 0], ["Zr", "4b", 0.5, 0.5, 0.5], ["Ir", "4c", 0.25, 0.25, 0.25], ["Pd", "4d", 0.75, 0.75, 0.75]], "relaxed_in": "r²SCAN", "starting_structure": "a calculated one from the Alexandria database"}, "ground_state": {"method": "r²SCAN", "program": "dft", "energy_above_hull_meV_per_atom": 67, "magnetic_order": "none"}, "notes_on_the_results": {"notes": ["By Löwdin's projections, Ir's d orbitals hold 8.27 electrons. These counts move charge from anions to cations, so they compare only between sites with like neighbours, and to about 0.03 electron."]}, "run_times": {"this_property": ["r²SCAN single point with electric field gradients, 2 runs (4 atoms, 800 eV cutoff): 57 s (18×18×18 k-mesh) and 1.9 min (25×25×25 k-mesh) on 4 vCPUs (Intel Xeon).", "r²SCAN single point (4 atoms, 15×15×15 k-mesh): 15 s on 4 vCPUs (AMD EPYC).", "Together these used 12 vCPU-minutes."]}}